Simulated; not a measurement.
{"formula": "Cs3Pb2CdCl9", "space_group": "P-3m1", "property": "spin–orbit splittings at the band edges", "method": {"name": "r²SCAN with spin–orbit coupling", "program": "dft", "known_error": "In our tests on 11 semiconductors with no atom heavier than tellurium, r²SCAN's split-off energies were typically 5% under the measured ones (in Carrier and Wei, arXiv:cond-mat/0403409), while its gaps are usually too narrow, and its spin splittings have had only one test against measurement (Sakano et al., arXiv:1205.3005)."}, "notes": ["The bands, and so the gap, were made self-consistent with spin–orbit coupling, with no atom moved.", "The crystal has an inversion, which with time reversal keeps every level twofold, so no band's spins are split.", "Coordinates of k are in the reciprocal axes of the conventional cell.", "The remaining notes are on the crystal's structure and ground state.", "Without spin–orbit coupling, the gap in r²SCAN+rVV10 of a halide of Tl or Pb is typically about 10% too narrow.", "With spin–orbit coupling a gap in r²SCAN+rVV10 is usually too narrow, so it needn't be nearer the real one than the gap without."], "values": {"r²SCAN_gap_without_the_coupling_eV": 3.15, "r²SCAN_gap_with_the_coupling_eV": 2.63, "valence_top_at": "near k = (0.27, 0, 0.06)", "conduction_bottom_at": "A", "valence_spin_splitting_meV": 0, "valence_spin_splitting_coefficient_α_eV_Å": 0, "conduction_spin_splitting_meV": 0, "conduction_spin_splitting_coefficient_α_eV_Å": 0}, "structure": {"cell": {"a": 7.755, "c": 9.497}, "sites": [["Cs", "1a", 0, 0, 0], ["Cs", "2d", "1/3", "2/3", 0.3371], ["Pb", "2d", "1/3", "2/3", 0.8227], ["Cd", "1b", 0, 0, 0.5], ["Cl", "3e", 0.5, 0, 0], ["Cl", "6i", 0.1582, 0.8418, 0.6581]], "relaxed_in": "r²SCAN+rVV10", "starting_structure": "a calculated one from the Alexandria database"}, "ground_state": {"method": "r²SCAN+rVV10", "program": "dft", "energy_above_hull_meV_per_atom": 17, "magnetic_order": "none"}, "notes_on_the_results": {"notes": ["Without the coupling, the conduction edge at Γ has three levels within 1.21 eV. With it, the second pair of levels there lies 1.46 eV higher than the first, and the third 1.88 eV higher. The closest fit to one threefold level has a split-off energy of 1.21 eV. That doesn't count as a value, since levels so far apart may be unrelated, and fit by chance.", "Without the coupling, the valence edge isn't a threefold level that lies clear of the other bands, so it gets no split-off energy."]}, "run_times": {"this_property": ["r²SCAN single point, 2 runs (15 atoms): 12 s (18 k-points) and 25 s (100 k-points) on 4 vCPUs (Intel Xeon).", "r²SCAN single point with band energies (15 atoms, 18 k-points, bands at 45 k-points): 12 s on 16 vCPUs (Intel Xeon).", "r²SCAN single point with band energies, 3 runs (15 atoms, 18 k-points): from 25 s (bands at 21 k-points) to 29 s (bands at 27 k-points) on 4 vCPUs (Intel Xeon), summing to 80 s.", "r²SCAN+SOC single point with band energies (15 atoms, 18 k-points, with a search for the band edges over many further k-points): 18 s on 16 vCPUs (Intel Xeon).", "Together these used 16 vCPU-minutes."]}}